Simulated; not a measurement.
{"formula": "CaAlF5", "space_group": "C2/c", "property": "point defect", "of": {"defect": "S on F's site", "site": ["F", "4e", 0, 0.0598, 0.25]}, "method": {"name": "r²SCAN supercell at one k-point, searched from several starting structures in PBEsol, corrected for its size, and set against HSE06's band edges", "program": "VASP 6.6.1, with our DFT code for the band edges and the permittivity, and pydefect 0.10.1 for the correction", "known_error": "Twenty-four acceptors' levels were 0.26 eV from measured ones on average, and mostly too deep; formation energies were 0.5 eV off for Schottky and Frenkel pairs, nearly all in halides, and a like calculation of neutral oxygen vacancies was 0.8 eV off."}, "notes": ["Only the nearest neighbours are listed, so longer bonds may be left out.", "The remaining notes are on the crystal's structure and ground state.", "The gap of a halide in r²SCAN is typically 25 to 35% too narrow, by our tests."], "caution": "Some of these results are doubtful; see the notes after them.", "structure": {"cell": {"a": 8.722, "b": 6.311, "c": 7.324, "beta": 114.95}, "sites": [["Ca", "4e", 0, 0.4553, 0.25], ["Al", "4a", 0, 0, 0], ["F", "4e", 0, 0.0598, 0.25], ["F", "8f", 0.0123, 0.2836, 0.9725], ["F", "8f", 0.2219, 0.0188, 0.6139]], "relaxed_in": "r²SCAN", "starting_structure": "a measured one from the Crystallography Open Database"}, "values": {"stable_charges": null, "transition_levels": null, "formation_energy_with_fermi_level_at_valence_band_top_eV": null, "formation_energy_with_fermi_level_in_mid_gap_eV": null}, "ground_state": {"method": "r²SCAN", "program": "our DFT code", "energy_above_hull_meV_per_atom": 5, "magnetic_order": "none"}, "notes_on_the_results": {"notes": ["Charges from +3 to −1 were calculated, in a supercell of 70 atoms whose images lie 9.7 Å apart. There, at one mean-value k-point, away from Γ, VASP relaxed 16 defect structures with PBEsol, and then, with r²SCAN, the best at each charge that the defect held. A relaxation stops, often at its first step in the second functional, once it is predicted to gain under 4 meV more in the first or 8 meV in the second, and that gain is counted. One that runs out of steps may have up to 50 meV left. The size correction (after Kumagai and Oba) uses a static permittivity of 4.4 to 6.6 by axis. Of three sites it is on the one that is lowest at a charge of −1, by 0.27 and 0.32 eV in PBEsol. Its other charges were started only there, and on another site its levels may differ.", "The band edges are HSE06's, by our DFT code, 9.6 eV apart. Aligned by the mean electrostatic potential, HSE06's valence-band top lies 1.11 eV below r²SCAN's, and its conduction-band bottom 0.31 eV above r²SCAN's, whose gap is 8.21 eV with the supercell's settings. Unless it is said below, a deep level stays put while those edges move, so its depth changes by that edge's shift.", "The defect's levels aren't settled, since at a charge of +3 the whole cell rearranged. Started from the same rearrangement, the perfect supercell gains nothing that matters in PBEsol, so the rearrangement is the defect's own, and reaches too far for this cell.", "The study goes on without counting those runs of the defect, so none of the numbers below is settled. That leaves no calculated state at a charge of +3, though one there may be stable. It may lie far lower, so any formation energy below may be far too high, and any charge beyond those that were calculated is a guess. As the Fermi level rises through the gap, the defect's charge goes from +2 to +1, then 0, then −1. (+2/+1) lies 2.86 eV above the valence-band top and 6.77 eV below the conduction-band bottom. (+1/0) lies 2.91 eV above the valence-band top and 6.72 eV below the conduction-band bottom. (0/−1) lies 4.52 eV above the valence-band top and 5.12 eV below the conduction-band bottom. A missing state could only deepen the acceptor level.", "At a charge of −1, it has 2 Al at 2.27 Å and 3 Ca at 2.78 to 3.23 Å, where F had 2 Al at 1.87 Å and 1 Ca at 2.50 Å, and lies 1.1 Å off the site, and 2 F atoms have moved 0.9 Å away from the defect's site. At a charge of 0, with one unpaired electron and 83% of the atoms' spin on one S, it has 2 Al at 2.36 Å, 4 F at 2.75 to 2.83 Å and 3 Ca at 3.01 to 3.30 Å, where F had 2 Al at 1.87 Å, 1 Ca at 2.50 Å and 4 F at 2.56 to 2.69 Å, and lies 1.2 Å off the site, and 2 F atoms have moved 0.8 Å away from the defect's site. At a charge of +1, it has 1 F at 1.83 Å, where F had 2 Al at 1.87 Å and 1 Ca at 2.50 Å (of which 1 Ca is now 2.78 Å away and 2 Al are now 2.41 to 2.47 Å away), and lies 1.1 Å off the site, and one F atom has moved 0.8 Å away from the defect's site. At a charge of +2, with one unpaired electron and 78% of the atoms' spin on one S, it has 2 F at 1.87 to 1.90 Å, where F had 2 Al at 1.87 Å and 1 Ca at 2.50 Å (of which 1 Ca is now 3.44 Å away and 2 Al are now 2.74 to 2.80 Å away), and lies 1.7 Å off the site.", "Formation energy, not settled: 2.49 eV with the Fermi level in mid-gap (−2.98 eV at the valence-band top and −2.33 eV at the conduction-band bottom), under the conditions of growth that favour the defect most, with chemical potentials, counted from the elements at 0 K, of 0.00 eV for S and −3.91 eV for F, in equilibrium with elemental S, solid CaF₂ from the Materials Project and solid CaS from the Materials Project. Where the energy is below zero, the defect would form until it had moved the Fermi level. These energies put the crystal 5 meV per atom above its competing phases of other formulas, which is within the functional's error, so it is taken as level with them, which narrows the chemical potentials' range or fixes them.", "At a charge of 0 the defect can capture an electron from the conduction-band bottom, which frees 5.12 eV. Its luminescence isn't settled, since its levels aren't, so these numbers are only for information. The atoms then move, by 2.8 amu^½ Å in mass-weighted distance, and give 1.57 eV to phonons, so the emission peaks at 3.54 eV. Of that relaxation, 0.66 eV is the correction for the cell's size, mostly for the ions' polarisation beyond it. The motion and its forces are only those within the cell. By the forces that set off that motion, the phonons' mean energy is 54 meV, and so the Huang–Rhys factor is 29. That makes the band 0.69 eV wide at half its height in the cold, and 0.78 eV at 300 K. The two states' parabolas cross 2.0 eV up, which is the classical barrier to capture without light. Any error in HSE06's gap passes into these energies.", "At a charge of +3 at least one starting structure didn't settle, or rearranged the whole cell, and is left out.", "These further numbers aren't settled. A state at a charge of +3 isn't counted, since the whole cell rearranged. If it is counted, then by r²SCAN's own states, at +3, +2, +1, 0 and −1, (+3/+2) lies 1.26 eV above the valence-band top."]}, "run_times": {"this_property": ["Our DFT code, r²SCAN single point (14 atoms, 60 k-points): 7 s on 4 vCPUs (AMD EPYC).", "Our DFT code, HSE06 single point with band energies (14 atoms, 32 k-points, bands at 2 k-points): 44 s on 16 vCPUs (AMD EPYC).", "Our DFT code, r²SCAN single point with band energies (14 atoms, 100 k-points, bands at 4 k-points): 11 s on 4 vCPUs (AMD EPYC).", "Our DFT code, r²SCAN DFPT Γ-point phonons, permittivity and Born charges with their ground state (14 atoms, 60 k-points, further k-points of its own for the field's response): 19 s on 16 vCPUs (AMD EPYC).", "pydefect, finite-size charge corrections, 19 runs: 2 to 3 s each on 4 vCPUs (AMD EPYC), summing to 47 s.", "Its runs, timed or not, include those on the perfect crystal, and any on an element, but not those behind its hull of competing phases."]}}